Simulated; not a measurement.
{"conductor": "Nb (bcc)", "space_group": "Im-3m (229)", "shape": "a free-standing (110) film", "atoms_in_the_bare_cut's_repeat": "Nb2", "nominal_thickness_nm_at_r²SCAN's_lattice": 0.47, "series": ["The (110) films of Nb (bcc)"], "about": "The ballistic conductance counts the channels that are open along the current, with the atoms at rest. It's the most that this perfect periodic structure could pass, with ideal contacts, and isn't a resistivity: a real line conducts far less once it's longer than a mean free path, and roughness can scatter its surface's states most.", "method": "Plane-wave PAW DFT in VASP, in r²SCAN, PBEsol, RPBE and PBEsol+SOC, at 450 eV, with the datasets Nb_pv, about 15 Å of vacuum and no dipole correction. The structure is r²SCAN's, and in PBEsol and RPBE it's scaled evenly to that method's own bulk volume, without being relaxed again. PBEsol+SOC adds spin–orbit coupling to PBEsol's converged potential, without further self-consistency. The self-consistent run, which gives the work function, has a Gaussian smearing of 0.06 eV, and k-points that span 60 Å or more. In its fixed potential we took the bands and their slopes at 808 k-points in r²SCAN, on a mesh that is 2 times as fine near the Fermi level. Our own script then continued each level linearly across its cell of that mesh, found the chemical potential at 300 K, and averaged the number of open channels over the electrons' energies. The bulk's values are calculated likewise, along the same direction. The nominal thickness is that of a layer that holds the conductor's atoms at the bulk's mean volume for an atom. The excess energy is at 0 K, over as much of the bulk crystal as its atoms make. 1 fΩ m² is 10⁻¹⁵ Ω m², and one quantum is 77.5 µS.", "structure_found_by": "It's a flat cut through the crystal. It keeps r²SCAN's bulk lattice along its plane, in the shortest repeat. PBEsol relaxed all its atoms, both as cut and from a shaken start with no symmetry. The shaken one ended no lower, to within 3 meV, so r²SCAN then relaxed the other. Longer repeats and other packings weren't searched, so it needn't be the lowest form, and a real film might reconstruct or break up. r²SCAN's relaxation has 0.1 eV of smearing, and k-points that span 40 Å or more. With those it also tried a start with parallel moments and one with mixed signs. No moment of 0.1 μB stayed that lowers the cell by 3 meV, so the final runs start with no spin.", "tests": "Our sums gave free electrons' exact conductance within 1% in one, two and three dimensions, but they can miscount at a node or a small gap, usually upwards, unless the mesh there is very fine. Several metals' bulk conductances are within about 1% of those that a second code, our DFT code, gave by another method, and CoSi's and CuAl2's within 3%. A finer mesh moved most tested bulks' by at most about 1%. In seven films, of Cu, Ru, Mo, NiAl, MoP, CoSi and NbAs, a cutoff of 600 eV, 5 Å more vacuum, denser k-points or a finer mesh for the bands moved r²SCAN's conductance by at most 1.1%, its excess energy by 0.4% and its work function by 0.03 eV (0.7%). ", "lab_check": "The conductance hasn't been checked against measurements. The work functions missed our check, on 24 clean faces of ten elements, in films of 1.5 nm or more, against Derry, Kern and Worth's recommended values (as arXiv:1902.07811 quotes them). On average r²SCAN's were 0.28 eV (5.9%) off, PBEsol's 0.20 eV (4.2%) and RPBE's 0.41 eV (8.7%), mostly too low, where our mark was 5%. Their changes between faces were 38 to 43% off, against a mark of 35%, though about 89% had the right sign.", "results": {"r²SCAN": {"ballistic_conductance_along": {"[1-1-1]": {"in_quanta_of_2e2_over_h_per_nm_of_width": 10.1, "per_area_of_the_cross_section_per_fOhm_m2": 1.67, "the_bulk's_per_fOhm_m2": 1.85, "over_the_bulk's": 0.903, "quanta_with_the_chemical_potential_shifted_by_eV": {"-0.2": 9.36, "-0.1": 9.87, "+0.1": 9.71, "+0.2": 9.62}, "conductivity_over_the_bulk's_if_all_states_had_one_lifetime": 0.801}, "[001]": {"in_quanta_of_2e2_over_h_per_nm_of_width": 12.7, "per_area_of_the_cross_section_per_fOhm_m2": 2.1, "the_bulk's_per_fOhm_m2": 1.91, "over_the_bulk's": 1.1, "quanta_with_the_chemical_potential_shifted_by_eV": {"-0.2": 12.4, "-0.1": 12.8, "+0.1": 11.7, "+0.2": 11.1}, "conductivity_over_the_bulk's_if_all_states_had_one_lifetime": 1.1}}, "density_of_states_at_the_chemical_potential_per_eV_and_atom_of_the_conductor": 1.41, "the_bulk's_density_of_states": 1.43, "work_function_eV": 4.48, "excess_energy_eV_per_atom": 1.082, "excess_energy_per_nominal_surface_J_m2": 2.22}, "PBEsol": {"lengths_scaled_by": 0.9894, "ballistic_conductance_along": {"[1-1-1]": {"in_quanta_of_2e2_over_h_per_nm_of_width": 10.3, "per_area_of_the_cross_section_per_fOhm_m2": 1.72, "the_bulk's_per_fOhm_m2": 1.92, "over_the_bulk's": 0.897, "quanta_with_the_chemical_potential_shifted_by_eV": {"-0.2": 9.47, "-0.1": 10.3, "+0.1": 9.9, "+0.2": 9.9}, "conductivity_over_the_bulk's_if_all_states_had_one_lifetime": 0.781}, "[001]": {"in_quanta_of_2e2_over_h_per_nm_of_width": 12.7, "per_area_of_the_cross_section_per_fOhm_m2": 2.12, "the_bulk's_per_fOhm_m2": 1.98, "over_the_bulk's": 1.07, "quanta_with_the_chemical_potential_shifted_by_eV": {"-0.2": 12.5, "-0.1": 13.0, "+0.1": 11.7, "+0.2": 11.1}, "conductivity_over_the_bulk's_if_all_states_had_one_lifetime": 1.05}}, "density_of_states_at_the_chemical_potential_per_eV_and_atom_of_the_conductor": 1.42, "the_bulk's_density_of_states": 1.44, "work_function_eV": 4.53, "excess_energy_eV_per_atom": 1.11, "excess_energy_per_nominal_surface_J_m2": 2.33}, "RPBE": {"lengths_scaled_by": 1.0061, "ballistic_conductance_along": {"[1-1-1]": {"in_quanta_of_2e2_over_h_per_nm_of_width": 10.1, "per_area_of_the_cross_section_per_fOhm_m2": 1.65, "the_bulk's_per_fOhm_m2": 1.84, "over_the_bulk's": 0.899, "quanta_with_the_chemical_potential_shifted_by_eV": {"-0.2": 9.43, "-0.1": 9.91, "+0.1": 9.63, "+0.2": 9.57}, "conductivity_over_the_bulk's_if_all_states_had_one_lifetime": 0.784}, "[001]": {"in_quanta_of_2e2_over_h_per_nm_of_width": 12.6, "per_area_of_the_cross_section_per_fOhm_m2": 2.07, "the_bulk's_per_fOhm_m2": 1.89, "over_the_bulk's": 1.09, "quanta_with_the_chemical_potential_shifted_by_eV": {"-0.2": 12.5, "-0.1": 12.8, "+0.1": 11.5, "+0.2": 10.8}, "conductivity_over_the_bulk's_if_all_states_had_one_lifetime": 1.07}}, "density_of_states_at_the_chemical_potential_per_eV_and_atom_of_the_conductor": 1.55, "the_bulk's_density_of_states": 1.55, "work_function_eV": 4.29, "excess_energy_eV_per_atom": 0.957, "excess_energy_per_nominal_surface_J_m2": 1.94}, "PBEsol+SOC": {"lengths_scaled_by": 0.9894, "ballistic_conductance_along": {"[1-1-1]": {"in_quanta_of_2e2_over_h_per_nm_of_width": 10.3, "per_area_of_the_cross_section_per_fOhm_m2": 1.71, "the_bulk's_per_fOhm_m2": 1.92, "over_the_bulk's": 0.892, "quanta_with_the_chemical_potential_shifted_by_eV": {"-0.2": 9.43, "-0.1": 10.2, "+0.1": 9.85, "+0.2": 9.84}, "conductivity_over_the_bulk's_if_all_states_had_one_lifetime": 0.771}, "[001]": {"in_quanta_of_2e2_over_h_per_nm_of_width": 12.6, "per_area_of_the_cross_section_per_fOhm_m2": 2.11, "the_bulk's_per_fOhm_m2": 1.97, "over_the_bulk's": 1.07, "quanta_with_the_chemical_potential_shifted_by_eV": {"-0.2": 12.4, "-0.1": 13.0, "+0.1": 11.6, "+0.2": 11.0}, "conductivity_over_the_bulk's_if_all_states_had_one_lifetime": 1.04}}, "density_of_states_at_the_chemical_potential_per_eV_and_atom_of_the_conductor": 1.42, "the_bulk's_density_of_states": 1.45}}, "agreement_on_the_conductance_per_area": {"[1-1-1]": {"range_across_methods_as_percent_of_their_mean": 4, "it_is": "below the bulk's in every method"}, "[001]": {"range_across_methods_as_percent_of_their_mean": 2, "it_is": "above the bulk's in every method"}}, "inside_the_film": {"about": "In r²SCAN. The shares of the conductance along [1-1-1] weigh each state by its projections on the atoms' spheres, which favour d orbitals.", "layers": 2, "spacings_of_the_top_layers_in_the_bulk_and_here_A": [[2.348, 2.136]], "percent_of_the_conductance_by_layer_from_the_top": [["Nb", 50.0], ["Nb", 50.0]]}, "structure_in_r²SCAN": {"repeat_A": [[2.8751, 0.0, 0.0], [-0.9584, 2.7107, 0.0]], "currents'_directions": {"[1-1-1]": [1.0, 0.0, 0.0], "[001]": [0.577, 0.816, 0.0]}, "atoms_A": [["Nb", 0.958, 1.355, 7.582], ["Nb", 0.0, 0.0, 9.718]]}, "run_times": ["r²SCAN relaxation of a bulk crystal, in VASP, 2 runs (1 atoms): 17 to 34 s each on 16 vCPUs (AMD EPYC).", "r²SCAN bands of a bulk crystal, in VASP (1 atoms): 292 s on 16 vCPUs (Intel Xeon).", "PBEsol relaxation of a bulk crystal, in VASP, 2 runs (1 atoms): 4 to 11 s each on 16 vCPUs (AMD EPYC).", "PBEsol bands of a bulk crystal, in VASP (1 atoms): 96 s on 16 vCPUs (AMD EPYC).", "RPBE relaxation of a bulk crystal, in VASP, 2 runs (1 atoms): 6 to 15 s each on 16 vCPUs (AMD EPYC, Intel Xeon).", "RPBE bands of a bulk crystal, in VASP (1 atoms): 129 s on 16 vCPUs (AMD EPYC).", "PBEsol bands with spin–orbit coupling of a bulk crystal, in VASP (1 atoms): 426 s on 16 vCPUs (AMD EPYC).", "PBEsol relaxation of a film, in VASP, 2 runs (2 atoms): 38 to 59 s each on 16 vCPUs (AMD EPYC).", "r²SCAN relaxation of a film, in VASP (2 atoms): 112 s on 16 vCPUs (AMD EPYC).", "r²SCAN single point of a film, in VASP, 2 runs (2 atoms): 220 to 222 s each on 16 vCPUs (Intel Xeon).", "r²SCAN bands of a film, in VASP (2 atoms): 451 s on 16 vCPUs (AMD EPYC).", "r²SCAN single point of a bulk crystal, in VASP (1 atoms): 78 s on 16 vCPUs (AMD EPYC).", "PBEsol bands of a film, in VASP (2 atoms): 340 s on 16 vCPUs (AMD EPYC).", "PBEsol single point of a bulk crystal, in VASP (1 atoms): 40 s on 16 vCPUs (Intel Xeon).", "RPBE bands of a film, in VASP (2 atoms): 254 s on 16 vCPUs (AMD EPYC).", "RPBE single point of a bulk crystal, in VASP (1 atoms): 26 s on 16 vCPUs (AMD EPYC).", "PBEsol bands with spin–orbit coupling of a film, in VASP (2 atoms): 746 s on 16 vCPUs (AMD EPYC)."]}